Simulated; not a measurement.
{"formula": "CuWO4", "space_group": "P-1", "property": "the band gap in LAK, TASK, mTASK or HLE17, semilocal stand-ins for a hybrid", "method": {"name": "a meta-GGA made for gaps, starting from the crystal as relaxed in r²SCAN", "program": "VASP 6.6.1", "settings": {"functional": "TASK"}, "run_in": "TASK", "in_general": "Each meta-GGA is self-consistent on the ground state's structure and magnetic order, without spin–orbit coupling. Against measured gaps, our mean signed errors for s–p semiconductors and for insulators over 4.5 eV were: TASK +0.1 and −0.5 eV, mTASK +0.4 and +0.5, LAK −0.2 and −2.4, HLE17 −0.3 and −1.7, and r²SCAN −0.6 and −2.5. All were low for oxides with empty d shells, and TASK averaged −0.7 in oxides and fluorides. VASP gives the levels, and our own scripts find the band edges. Any check in GPAW calls Libxc through a wrapper of our own for LAK and HLE17, and makes some of its PAW files afresh."}, "values": {"band_gap_in_TASK_in_eV": 1.24, "excess_of_the_least_direct_gap_over_the_band_gap_in_TASK_in_eV": 0.02}, "structure": {"cell": {"a": 4.72, "b": 4.874, "c": 5.874, "alpha": 87.78, "beta": 82.03, "gamma": 86.96}, "sites": [["Cu", "2i", 0.0065, 0.2476, 0.3447], ["W", "2i", 0.4779, 0.2551, 0.8279], ["O", "2i", 0.2348, 0.9036, 0.3806], ["O", "2i", 0.2491, 0.4297, 0.649], ["O", "2i", 0.2832, 0.9485, 0.911], ["O", "2i", 0.2858, 0.4289, 0.1206]], "relaxed_in": "r²SCAN", "starting_structure": "a measured one from the Crystallography Open Database"}, "notes_on_the_results": {"notes": ["Band gap in TASK, by VASP, on the structure and in the magnetic order that r²SCAN gave: 1.24 eV, indirect. The least direct gap is 1.26 eV. That is in the zone of the magnetic cell, which is twice as large as the crystal's primitive cell and folds its bands.", "Band gap in r²SCAN itself, by our DFT code in the ground state: 1.28 eV, indirect.", "Moments within atomic spheres in TASK: Cu 0.70 μB (r²SCAN has 0.68)."]}, "run_times": {"this_calculation": ["VASP, TASK ground state and band-edge search, including its r²SCAN start (24 atoms, 36 k-points, spin-polarised): 61 min on 16 vCPUs (AMD EPYC)."]}}